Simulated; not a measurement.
{"formula": "BaMnO3", "space_group": "R-3m", "property": "orbital make-up of the electronic states", "method": {"name": "r²SCAN+U (U = 1.7 eV on Mn), with Löwdin's projections of the states", "program": "our DFT code", "known_error": "In our tests on eleven compounds of Cr to Ni, VASP's U, which acts on other orbitals than our DFT code's, gave the d states 1 to 9 points more of the valence edge, in one made the lowest empty state another band's, and moved the d states' centre up by up to 0.4 eV and the anion's p down by up to 0.6 in the five where those were compared, while another choice of orbitals often changes a share by 10 to 60% of itself."}, "notes": ["Our DFT code projects the states on free atoms' orbitals, made orthogonal by Löwdin's method, and our own script averages over energy, so counts and shares are approximate.", "A shell's centre is the mean energy of the middle 80% of its filled states, over all its element's atoms, and its marks are the means around their 10% and 90% points. Its count includes its share of the bonds, so a formally empty shell has one too.", "What a shell has below the lowest energy that is counted, as in the 2s bands of N, O and F, is left out, so its count can be short.", "Energies are from the valence-band top, and states are counted down to −12 eV, or −17 for Ba 5p. A shell may have gaps between its marks, so its centre is a mean and needn't be a level. Weight in a distant band can pull a mark far out, and the centre too.", "The U lowers the filled states of the shell that it acts on and raises the empty ones, so these figures depend on its size.", "The shares of the highest filled and the lowest empty state are means over any states that are degenerate with them. Those within 0.3 eV can differ, since a flatter band nearby can outweigh that state.", "The rest of the states lies in shells that aren't named, such as most elements' outer s, or in no orbital, as between the atoms. Most metals' empty p shells aren't projected on, so their neighbours' counts and shares take in part of that weight.", "The empty d shell of Ba is projected on for the shares, and not for the counts.", "The d shell of Ba is wide enough to take in part of the neighbours' states, so its weight in the filled states can be too high.", "These states are calculated without spin–orbit coupling, which would split Ba 5p.", "The remaining notes are on the crystal's structure and ground state.", "In our tests on oxides, the gap in r²SCAN with a U missed measured ones by 0.5 eV on average, and was about as often too wide as too narrow.", "r²SCAN+U can choose the wrong magnetic order, or give one to a crystal that really has none."], "structure": {"cell": {"a": 5.673, "c": 20.962}, "sites": [["Ba", "3a", 0, 0, 0], ["Ba", "6c", 0, 0, 0.2193], ["Mn", "3b", 0, 0, 0.5], ["Mn", "6c", 0, 0, 0.3813], ["O", "9e", 0.5, 0, 0], ["O", "18h", 0.1469, 0.8531, 0.5585]], "relaxed_in": "r²SCAN+U (U = 1.7 eV on Mn)", "starting_structure": "a calculated one from the Materials Project"}, "values": {"filled_shells": {"Ba 5p": {"electrons_per_atom": 5.9, "centre_eV": -10.37, "lower_mark_eV": -10.7, "upper_mark_eV": -9.1}, "Mn 3d": {"electrons_per_atom": 4.8, "centre_eV": -3.67, "lower_mark_eV": -5.2, "upper_mark_eV": -1.0}, "O 2p": {"electrons_per_atom": 5.1, "centre_eV": -2.18, "lower_mark_eV": -4.7, "upper_mark_eV": -0.4}}, "shares_within_0.3_eV_of_the_valence_band_top_percent": {"O 2p": 89, "Mn 3d": 7, "Ba 5d": 2, "the rest": 2}, "shares_within_0.3_eV_of_the_conduction_band_bottom_percent": {"Mn 3d": 58, "O 2p": 34, "Ba 5d": 3, "the rest": 6}, "shares_of_the_highest_filled_state_percent": {"O 2p": 99, "the rest": 1}, "shares_of_the_lowest_empty_state_percent": {"Mn 3d": 59, "O 2p": 31, "Ba 5d": 2, "the rest": 8}}, "ground_state": {"method": "r²SCAN+U", "program": "our DFT code", "energy_above_hull_meV_per_atom": 0, "magnetic_order": "antiferromagnetic"}, "notes_on_the_results": {"notes": ["The highest energy at which Ba 5p holds most of the states is −9.99 eV, and the next band begins 4.10 eV above that."]}, "run_times": {"this_property": ["Our DFT code, r²SCAN+U single point with density of states, 2 runs (30 atoms, 5×5×5 k-mesh, 12×12×12 k-mesh for the density of states, spin-polarised): 5.3 to 8.2 min each on 16 vCPUs (AMD EPYC).", "Of these, the runs added for the analysis of the shells (methods run: r²SCAN+U) used 2.2 vCPU-hours.", "Of these, the runs added for the analysis of the band edges (methods run: r²SCAN+U) used 84 vCPU-minutes.", "A calculation may also rest on runs that weren't added for it."]}}